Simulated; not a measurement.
{"formula": "C11H18CdO10", "space_group": "P-1", "property": "orbital make-up of the electronic states", "method": {"name": "r²SCAN+rVV10, with Löwdin's projections of the states", "program": "our DFT code", "known_error": "In our tests on 61 crystals, our DFT code and VASP agreed within 0.05 eV on a centre and 1 point on a share nine times in ten, but another choice of orbitals often changes a share by 10 to 60% of itself, and typically moves a centre by 0.1 eV, or by 0.3 for an early metal's d and 0.7 for a metal's p."}, "notes": ["Our DFT code projects the states on free atoms' orbitals, made orthogonal by Löwdin's method, and our own script averages over energy, so counts and shares are approximate.", "A shell's centre is the mean energy of the middle 80% of its filled states, over all its element's atoms, and its marks are the means around their 10% and 90% points. Its count includes its share of the bonds, so a formally empty shell has one too.", "What a shell has below the lowest energy that is counted, as in the 2s bands of N, O and F, is left out, so its count can be short.", "In our tests against measurement (in arXiv:1505.05245 and arXiv:2007.11150), r²SCAN put the d states of Zn and Cd 1.6 to 3.2 eV too high.", "Energies are from the valence-band top, and states are counted down to −12 eV, or −17 for Cd 4d. A shell may have gaps between its marks, so its centre is a mean and needn't be a level. Weight in a distant band can pull a mark far out, and the centre too.", "The shares of the highest filled and the lowest empty state are means over any states that are degenerate with them. Those within 0.3 eV can differ, since a flatter band nearby can outweigh that state.", "The rest of the states lies in shells that aren't named, such as most elements' outer s, or in no orbital, as between the atoms. Most metals' empty p shells aren't projected on, so their neighbours' counts and shares take in part of that weight.", "The remaining notes are on the crystal's structure and ground state.", "The gap in r²SCAN+rVV10 is typically 20 to 30% too narrow, by our tests."], "structure": {"cell": {"a": 7.279, "b": 8.58, "c": 11.464, "alpha": 86.57, "beta": 86.63, "gamma": 88.56}, "sites": [["Cd", "2i", 0.2523, 0.2492, 0.4831], ["H", "2i", 0.0797, 0.715, 0.6478], ["H", "2i", 0.0483, 0.8935, 0.6134], ["H", "2i", 0.0301, 0.8144, 0.131], ["H", "2i", 0.0906, 0.3306, 0.1688], ["H", "2i", 0.1313, 0.5897, 0.9769], ["H", "2i", 0.2194, 0.5558, 0.5464], ["H", "2i", 0.2064, 0.4642, 0.7208], ["H", "2i", 0.1356, 0.5796, 0.4225], ["H", "2i", 0.2242, 0.8432, 0.2147], ["H", "2i", 0.2405, 0.9075, 0.0018], ["H", "2i", 0.2709, 0.5702, 0.0976], ["H", "2i", 0.2765, 0.8641, 0.7986], ["H", "2i", 0.3577, 0.5996, 0.7077], ["H", "2i", 0.3727, 0.5829, 0.953], ["H", "2i", 0.42, 0.3471, 0.8435], ["H", "2i", 0.4171, 0.661, 0.4179], ["H", "2i", 0.4733, 0.8309, 0.8832], ["H", "2i", 0.4693, 0.8329, 0.3709], ["C", "2i", 0.0343, 0.1757, 0.687], ["C", "2i", 0.0793, 0.8762, 0.2038], ["C", "2i", 0.1544, 0.1123, 0.0934], ["C", "2i", 0.1584, 0.2743, 0.0953], ["C", "2i", 0.2435, 0.0332, 0.0025], ["C", "2i", 0.2532, 0.3612, 1.0056], ["C", "2i", 0.2581, 0.5354, 0.0084], ["C", "2i", 0.3369, 0.122, 0.913], ["C", "2i", 0.3424, 0.2843, 0.9142], ["C", "2i", 0.4192, 0.8978, 0.8078], ["C", "2i", 0.4649, 0.1431, 0.2999], ["O", "2i", 0.0219, 0.7875, 0.5913], ["O", "2i", 0.0343, 0.3203, 0.6593], ["O", "2i", 0.0582, 0.0397, 0.1853], ["O", "2i", 0.1253, 0.0769, 0.6293], ["O", "2i", 0.2279, 0.5739, 0.7014], ["O", "2i", 0.2362, 0.5275, 0.4644], ["O", "2i", 0.3891, 0.0397, 0.3665], ["O", "2i", 0.4293, 0.06, 0.82], ["O", "2i", 0.4482, 0.2878, 0.3175], ["O", "2i", 0.4802, 0.2722, 0.6098]], "relaxed_in": "r²SCAN+rVV10", "starting_structure": "a measured one from the Crystallography Open Database"}, "values": {"filled_shells": {"Cd 4d": {"electrons_per_atom": 10.0, "centre_eV": -6.83, "lower_mark_eV": -7.6, "upper_mark_eV": -4.9}, "H 1s": {"electrons_per_atom": 0.5, "centre_eV": -6.31, "lower_mark_eV": -9.0, "upper_mark_eV": -3.1}, "C 2p": {"electrons_per_atom": 2.5, "centre_eV": -5.3, "lower_mark_eV": -9.0, "upper_mark_eV": -1.2}, "O 2p": {"electrons_per_atom": 4.8, "centre_eV": -4.43, "lower_mark_eV": -8.5, "upper_mark_eV": -1.6}}, "shares_within_0.3_eV_of_the_valence_band_top_percent": {"C 2p": 68, "O 2p": 27, "H 1s": 3, "the rest": 1}, "shares_within_0.3_eV_of_the_conduction_band_bottom_percent": {"C 2p": 63, "H 1s": 11, "O 2p": 10, "the rest": 15}, "shares_of_the_highest_filled_state_percent": {"C 2p": 70, "O 2p": 26, "H 1s": 3, "the rest": 1}, "shares_of_the_lowest_empty_state_percent": {"C 2p": 68, "O 2p": 12, "H 1s": 11, "the rest": 9}}, "ground_state": {"method": "r²SCAN+rVV10", "program": "our DFT code", "energy_above_hull_meV_per_atom": 139, "magnetic_order": "none"}, "notes_on_the_results": {"notes": ["The remaining notes are on the crystal's structure and ground state.", "Its volume ends 6% smaller than in the measured structure from which it began. The calculation leaves out thermal and zero-point expansion."]}, "run_times": {"this_property": ["Our DFT code, r²SCAN+rVV10 single point with density of states (80 atoms, 36 k-points, 280-point k-mesh for the density of states): 3.8 min on 16 vCPUs (AMD EPYC)."]}}